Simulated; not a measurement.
{"formula": "Y5Ga2Sn2", "space_group": "Cmce", "property": "optical response and colour of a metal", "method": {"name": "r²SCAN", "program": "dft", "known_error": "In our tests on 21 metals, its reflectance near 633 nm missed the measured one by 4 percentage points in the median, but by 19 to 28 in copper, TiN and AuAl₂, and in an earlier test by 38 in VN."}, "notes": ["The spectrum is that of independent particles, without local fields or spin–orbit coupling. The free electrons' damping isn't calculated, but taken as 0.1 eV. The transitions between bands are smeared by 0.1 eV, and their lifetimes, which would smooth peaks and dips, are left out.", "A reflectance is a flat surface's at normal incidence, and the colour is that of its mirror reflection in daylight. They and ε are means over polarisations. The film is free-standing and has that mean ε, and the sunlight is AM1.5G. The sphere is far smaller than the wavelength, and a value for a range is a mean over photon energy.", "The lowest plasmon is taken as the first energy at which ε₁ rises through zero with an ε₂ under 2, or under 5 if that zero is sharp. The strongest peak of energy loss can lie far higher. Over 8 eV ε₁ often grazes zero, so the plasmon can be many eV wide, and another zero could have counted. Its energy hasn't been tested against measurement."], "structure": {"cell": {"a": 15.46, "b": 7.97, "c": 7.856}, "sites": [["Y", "4a", 0, 0, 0], ["Y", "16g", 0.1331, 0.1756, 0.327], ["Ga", "8f", 0, 0.1192, 0.6201], ["Sn", "8d", 0.209, 0, 0]], "relaxed_in": "r²SCAN", "starting_structure": "a calculated one from the Alexandria database"}, "values": {"unscreened_plasma_energy_of_free_electrons_eV": 1.92, "least_unscreened_plasma_energy_over_polarisations_eV": 1.81, "polarisation_of_plasmon_and_onset": "along c", "lowest_plasmon_eV": 13.5, "interband_onset_eV": null, "reflectance_percent": {"450 nm": 37, "550 nm": 41, "633 nm": 50, "650 nm": 51}, "permittivity_at_633_nm": {"ε1": -1.7, "ε2": 12}, "interband_ε2": {"0.5 eV": 43, "0.75 eV": 41, "1 eV": 36, "1.25 eV": 30, "1.5 eV": 21, "2 eV": 12, "3 eV": 9.2, "5 eV": 9.1}, "plasmonic_quality_−ε1/ε2_at_633_nm": 0.14, "colour_CIELAB": {"L*": 71, "a*": 5, "b*": 7, "C*": 8}, "sunlight_absorbed_by_an_opaque_piece_percent": 48, "daylight_through_a_10_nm_film_percent": 40, "width_of_hyperbolic_range_eV": 0.0, "absorption_of_a_small_sphere_in_water_um2_per_um3": {"400 to 700 nm": 21, "700 to 1350 nm": 6.0}, "mean_interband_ε2_from_800_to_2500_nm": 34}, "ground_state": {"method": "r²SCAN", "program": "dft", "energy_above_hull_meV_per_atom": 55, "magnetic_order": "none"}, "notes_on_the_results": {"notes": ["The free electrons' plasma energy is 1.92 eV (1.9 along a, 1.8 along b and 2.1 along c). The plasmon is given for light polarised along c, where the crystal conducts best. That polarisation's ε₁ first rises through zero at 0.26 eV, but with an ε₂ of 50 that is too damped to count as a plasmon. The lowest zero that is sharp, or has little loss, is the plasmon at 13.50 eV.", "Up to 8 eV, the mean ε₂ of the transitions between bands has a local peak of 42 at 0.6 eV. For light polarised along c, the ε₂ of the transitions between bands is already over 1 at 0.3 eV, the lowest energy that is looked at, so no onset is given. A clear window, in which it stays under 1 just above the plasmon, is looked for only where the plasmon lies under 5 eV.", "At 633 nm, by axis, ε is 1.4 + 13i along a, −1.4 + 13i along b and −5.1 + 9.9i along c. Depending on the polarisation, it reflects 45% along a, 49% along b and 55% along c, a contrast of 10 points.", "The absorption of a small sphere of it in water has no strong, clear peak between 0.5 and 5 eV, but rises to 55 μm² per μm³ by 5 eV. The sphere's plasmon needs ε₁ near −3.5 and a small ε₂.", "From 1.73 eV to 2.41 eV, ε₁ is negative for one polarisation and positive for another, and that is the widest of several such stretches. But to count as hyperbolic it has to be larger in size than ε₂ in both, and no such range is 0.05 eV wide. Within that stretch it comes nearest at 2.22 eV, where ε is 2.2 + 11i along a, 0.69 + 11i along b and −1.6 + 7.9i along c."]}, "run_times": {"this_property": ["r²SCAN single point with independent-particle optics (18 atoms, 128 k-points, 64-point k-mesh for the optics, 292 bands, k·p interpolation between the k-points): 1.7 min on 16 vCPUs (Intel Xeon)."]}}